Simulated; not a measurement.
{"formula": "Y5Ru3Ga2", "space_group": "I2_13", "property": "Mössbauer parameters", "of": {"nucleus": "99Ru"}, "method": {"name": "r²SCAN", "program": "dft", "known_error": "In our tests its isomer shifts missed 11 measured ones by 0.06 mm/s on average, of a range of 1.9."}, "notes": ["The parameters are for atoms at rest. Velocities are for the γ ray of 89.4 keV. The coupling is eQVzz, for the excited level's tabulated quadrupole moment Q of +231 mb (Stone, IAEA, INDC(NDS)-0833, 2021).", "The isomer shift is against Ru metal, from the density at the nucleus by a straight line that is fitted to the measured shifts of 11 sites. Four of those are complex ions, which we calculated in salts of our own choice. We haven't compared this nucleus's calculated couplings with measured ones.", "Where the asymmetry is near 1, the signs and Vzz's axis say little."], "structure": {"cell": {"a": 9.581}, "sites": [["Y", "8a", 0.1083, 0.1083, 0.1083], ["Y", "12b", 0.4334, 0, 0.25], ["Ru", "12b", 0.8716, 0, 0.25], ["Ga", "8a", 0.2922, 0.2922, 0.2922]], "relaxed_in": "r²SCAN", "starting_structure": "a guess, made by putting other elements into another crystal's structure, and relaxing or resizing it with learned potentials"}, "values": {"sites": {"Ru": {"isomer_shift_mm_per_s": 0.04, "quadrupole_coupling_mm_per_s": -1.15, "Vzz_1e21_V_per_m2": -14.9, "asymmetry": 0.9, "Vzz_axis": "at 38° to its shortest bond (to Ga)"}}}, "ground_state": {"method": "r²SCAN", "program": "dft", "energy_above_hull_meV_per_atom": 0, "magnetic_order": "none"}, "notes_on_the_results": {"notes": ["By Löwdin's projections, Ru's d orbitals hold 7.62 electrons, and dxy + dx²−y² − (dxz + dyz)/2 − dz² is +0.13, with z along the axis of Vzz. These counts move charge from anions to cations, so they compare only between sites with like neighbours, and to about 0.03 electron. A positive imbalance makes Vzz more positive, but uneven p orbitals, which aren't counted, often outweigh it."]}, "run_times": {"this_property": ["r²SCAN single point with electric field gradients (20 atoms, 8×8×8 k-mesh): 28 s on 16 vCPUs (Intel Xeon).", "r²SCAN single point with electric field gradients (20 atoms, 6×6×6 k-mesh): 35 s on 4 vCPUs (AMD EPYC).", "r²SCAN single point (20 atoms, 6×6×6 k-mesh): 43 s on 4 vCPUs (AMD EPYC).", "Together these used 13 vCPU-minutes."]}}